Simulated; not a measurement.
{"fragment": "P2", "formula": "P2", "face": "Ir(211)", "about": "Part of a survey of atoms and small clusters of C, B, Si and P, some with N or O, which a precursor or co-reactant might leave in the thermal atomic layer deposition of Ir on itself. The slab was cut from the crystal at rev-vdW-DF2's lattice (a = 3.859 Å), and is 8.5 Å thick, with its lowest 50% of atoms held. It has (111) terraces three atoms wide, between (100) steps. In rev-vdW-DF2's tests of this slab with Cl, CO and an adatom, a finer k-mesh than the energies' moved an energy of adsorption by up to 0.008 eV (0.4%), a wider cell (where the site was the same) by 0.009 eV (0.5%), and more held layers by 0.02 eV (1.2%), where the percentages are of those energies' mean size.", "method": "Plane-wave PAW DFT. rev-vdW-DF2 made the structures and vibrations, from starts that learned potentials proposed, and r²SCAN+rVV10, optB88-vdW and RPBE are single points on those structures. optB88-vdW is close kin to rev-vdW-DF2, so their agreement shows little, and RPBE has no dispersion, so it binds large fragments too weakly. A star marks what is adsorbed. Each fragment is alone in its cell on a clean face, where a film that grows is crowded and rough. Energies are electronic, with no zero-point energy unless they say so. The slab is Ir72, with its lowest 36 atoms held, in a cell of 1.09 nm² by 22.5 Å, with a dipole correction. Its k-mesh is 2×2 shifted for structures and 3×3 shifted for energies, which are extrapolated from a Gaussian smearing of 0.2 eV. Each energy had a search for lower electronic states. rev-vdW-DF2's also tested for a magnet, and the other methods have spin only where it found one. Free molecules and solids were relaxed in rev-vdW-DF2 too, in cells and meshes of their own, and each method has one cutoff for them and the slab. Atoms count as bonded within 1.22 times the sum of their covalent radii plus 0.1 Å, and hollows of different stacking aren't told apart. Wavenumbers are with the slab held still, so by the reduced mass the stretch of a bond to one of its atoms is too low, by up to about half where that atom is much the lighter.", "search": "The learned potential PET-MAD relaxed 40 starts, which were made by docking it at random sites. It then tried 16 changes to the lowest. Another learned potential relaxed 48 more starts. DFT relaxed 3 of the proposed structures.", "known_errors": ["Against 9 binding energies of H, O and small molecules on Ru, Rh and Ir, derived from measurements, the mean absolute error was 0.33 eV (29% of the mean size) in rev-vdW-DF2, 0.49 (43%) in r²SCAN+rVV10, 0.33 (29%) in optB88-vdW and 0.29 (25%) in RPBE. In rev-vdW-DF2, all of them were too strong. RPBE's error is mostly that of NH₃ and two alkanes, which it binds too weakly or not at all. In rev-vdW-DF2, 7 differences between them of over 0.2 eV (0.61 on average) were 25% off, and 100% had the right sign. So rev-vdW-DF2 missed our pass mark (0.2 eV and 25%, with differences under 50% off and 85% right in sign). Trends between faces are barely tested. No measured case had a halogen, a precursor or a large ligand, or was on Mo or a compound.", "No measured case had B, Si, P, a bare cluster or a C–C scission, and the error in an energy of formation grows with each atom.", "A random 75 early fragments were searched again, about three times as hard and from another seed. In rev-vdW-DF2 that found a state over 0.1 eV lower (3% of a mean formation energy) in 6 of them, by at most 0.8 eV. The larger ones among them had had about 50 to 65 starts on PET-MAD, where later ones have 112."], "first_starts_that_became_something_else_on_PET-MAD": {"2 P*": 25}, "formation_energy_eV": {"reaction": "2 PH3(g) → P2* + 3 H2(g)", "rev-vdW-DF2": -4.12, "r²SCAN+rVV10": -4.5, "optB88-vdW": -3.81, "RPBE": -3.13, "range": "1.37 eV, 35% of their mean size (0.69 eV without RPBE)", "signs": "agree"}, "formation_energy_per_atom_eV": {"rev-vdW-DF2": -2.06, "r²SCAN+rVV10": -2.25, "optB88-vdW": -1.9, "RPBE": -1.57}, "in_rev-vdW-DF2": {"bonded": "P to 3 Ir; P to 4 Ir", "bonds_to_the_slab_Å": {"P1–Ir(s)": [2.29, 2.31, 2.54], "P2–Ir(s)": [2.3, 2.33, 2.46, 2.49]}, "own_bonds_Å": {"P1–P2": 2.44}, "bader_charge_e": 0.33, "bader_charges_e": {"P1": 0.2, "P2": 0.13}, "work_function_eV": {"clean": 5.53, "with_it": 5.41}, "d_band_centre_of_the_bonded_atoms_when_clean_eV": -2.13, "largest_move_of_a_slab_atom_Å": 0.15, "wavenumbers_cm-1": "139 205 233 245 334 352", "poses_and_their_eV_above_it_on_the_structures_mesh": [["P to 3 Ir; P to 4 Ir", 0.0], ["P to 2 Ir; P to 3 Ir", 0.09]], "structure_Å": "P1 0.00 0.00 0.89; P2 -2.33 -0.69 0.67; Ir(s) -0.81 -1.08 -1.27; Ir(s) -0.47 1.64 -0.64; Ir(s) 1.72 -0.24 -0.64; Ir(s) -2.93 0.67 -1.28; Ir(s) -2.32 -2.93 0.03; Ir(s) -4.48 -1.17 0.03"}, "doubts": ["Some of these results are doubtful; see the notes after them."], "notes_on_the_results": {"doubts": ["It has a pose 0.81 eV lower in rev-vdW-DF2 that counts as broken, though its P–P distance is only 3.10 Å, so its energy depends on where a bond is taken to end.", "In DFT 1 of its 3 starts didn't stay whole, and the lowest of those became 2 P*, so this minimum may be a high and short-lived one, whose energy is no guide to how strongly the face binds it."]}, "run_times": ["a search for a fragment's poses with the learned potential PET-MAD (74 atoms): 147 s on 16 vCPUs (AMD EPYC).", "relaxations with a learned potential, and not DFT (74 atoms): 10 s on one shared H100.", "rev-vdW-DF2 relaxation of a slab, 4 runs (72 to 74 atoms): 37 to 64 s each on 16 vCPUs (AMD EPYC).", "rev-vdW-DF2 single point on a slab, with a search for lower electronic states, 4 runs (72 to 74 atoms): 26 to 301 s each on 16 vCPUs (AMD EPYC).", "r²SCAN+rVV10 single point on a slab, with a search for lower electronic states, 2 runs (72 to 74 atoms): 165 to 351 s each on 16 vCPUs (AMD EPYC, Intel Xeon).", "optB88-vdW single point on a slab, with a search for lower electronic states, 2 runs (72 to 74 atoms): 40 to 103 s each on 16 vCPUs (AMD EPYC, Intel Xeon).", "RPBE single point on a slab, with a search for lower electronic states, 2 runs (72 to 74 atoms): 47 to 116 s each on 16 vCPUs (AMD EPYC, Intel Xeon).", "rev-vdW-DF2 force constants of an adsorbate by finite differences in the DFT code (74 atoms): 341 s on 16 vCPUs (Intel Xeon)."]}